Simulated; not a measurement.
{"material": "HfO2 with Al on 6.25% of the cation sites and Ta on 6.25% of the cation sites, as a (001) film at +2% biaxial strain", "wanted": "its permittivity, stiffness and piezoelectric constants", "series": ["Fluorite oxides with 2 Al on cation sites and 2 Ta on cation sites, in a cell of 32 formula units, as a (001) film at +2% strain: the host changes", "HfO2 with 2 X on cation sites and 2 Ta on cation sites, in a cell of 32 formula units, as a (001) film at +2% strain: the element X changes", "HfO2 with 2 Al on cation sites and 2 Ta on cation sites, in a cell of 32 formula units, as a (001) film: the strain changes"], "method": "Plane-wave PAW DFT in our DFT code, at 0 K, in a neutral periodic cell of 32 formula units, Hf28Al2Ta2O64, with a smooth cutoff centred at 570 eV (510 in HSE06). Structures were searched with the learned potential PET-MAD, and relaxed on the forces of r²SCAN+rVV10. The cations are in one fixed quasi-random arrangement. The search for the tetragonal phase leans against forms in which Hf and Zr lose their eighth bond, so such a form can lie lower. The film is a bulk cell with no surfaces, whose plane is held at this strain from the same composition's stress-free polar phase (positive is tensile). It can stretch and shear out of that plane. The other phases are clamped to that plane, each in the lowest of the orientations that fit it best. One that wasn't found may last in an orientation that fits less well. Values in r²SCAN, PBEsol and LDA are each relaxed again in that functional, on its own lattice. Gaps are between the last filled and the first empty level on four k-points that include Γ, after a search for lower electronic states, and HSE06's are on the r²SCAN+rVV10 structures. Optical permittivities and Born charges are by perturbation theory, on k-points that our DFT code refines. The ions' harmonic response, the stiffness and the Berry phases are by finite differences on the k-point (¼, ¼, ¼).", "definitions": "Permittivities are relative and at fixed strain, stiffnesses are at fixed field, and piezoelectric constants are the proper ones. All are those of one domain, with no part from moving walls, hopping defects or a change of phase. Axes 1, 2 and 3 are x, y and z, which lie along or near each cell's a, b and c. In the polar phase a is the long axis, and c points along the polarisation as counted from the fluorite structure. The tetragonal phase has a cell like the fluorite's, and its fourfold axis is that of its largest shift, which is usually a. d33f is along the normal of the film, with the plane across it clamped. A mean is a third of the trace. Stiffnesses are the slopes of the stress in the strained state, and C13 is that of σ3. The effective polar frequency is that at which one vibration with all the Born charges' strength would give the ions' part of the permittivity. The shifts are means along axis 3, for a field or a strain along it, and linearity is tested only there. Coordinations are Hoppe's effective ones.", "known_errors": ["Mean errors of r²SCAN+rVV10 against measurements at room temperature, with marks that were set beforehand: monoclinic and polar fluorites' static permittivity, 17% on 4 values (mark 25%); bulk yttria-stabilised zirconia's static permittivity, 21% on 4 values (mark 20%) and 44% on 1 change with doping, which misses; doped tetragonal and cubic films' static permittivity, 41% on 6 values (mark 25%), which misses; yttria-stabilised zirconia's optical permittivity, 9% on 1 value (mark 10%).", "For HfO2 and its alloys alone, the sizes were off by these amounts: static permittivity −31 to +145% (8 values).", "For ZrO2 and its alloys alone, the sizes were off by these amounts: static permittivity −11 to +27% (6 values); optical permittivity +9% (1 value).", "Laboratories differ by up to about half on these permittivities. Stiffnesses, piezoelectric constants, strained films and uncompensated vacancies weren't checked against measurements.", "Against denser k-meshes, in one or two doped cells, the semilocal permittivities, stiffnesses and e33 moved by 0.2% at most, and the shears' e by under 2%, but the one k-point splits tetragonal HfO2's two equal principal values by up to 6%.", "In 16 polar cells VASP, along our DFT code's patterns of shifts, differed on average by 2.9% in the ions' part of ε33, 3.7% in e33 and 0.6% in C33.", "In 3 doped hafnias, the standard deviation between two or three quasi-random arrangements was 0 to 2% in the monoclinic phase's mean static permittivity, 1 to 5% in the polar one's, 18 to 39% in the tetragonal one's and 7 to 43% in e33.", "In 5 doped zirconias, the standard deviation between two or three quasi-random arrangements was 0 to 1% in the monoclinic phase's mean static permittivity, 1 to 10% in the polar one's, 2 to 7% in the tetragonal one's and 3 to 32% in e33."], "doubts": ["Some of these results are doubtful; see the notes after them."], "phases": {"polar orthorhombic (Pca2₁)": {"not_found": "It distorted past our own limits for counting it as that phase, or changed its variant. It ended 0.32 Å rms from the pure polar phase, with 8 atoms over 0.7 Å from its sites, and 38% of the way to the monoclinic phase."}, "tetragonal (P4₂/nmc)": {"orientation": "It has its fourfold axis in the film's plane.", "mean_static_permittivity": {"r²SCAN+rVV10": 31.9, "r²SCAN": 32.5, "PBEsol": 33.9, "LDA": 36.2}, "static_permittivity_normal_to_the_film": {"r²SCAN+rVV10": 32.6, "r²SCAN": 35.5, "PBEsol": 36.2, "LDA": 37.6}, "static_permittivity's_principal_values": {"r²SCAN+rVV10": [16.8, 32.4, 46.4], "r²SCAN": [17.0, 35.0, 45.5], "PBEsol": [18.1, 34.2, 49.4], "LDA": [17.6, 35.7, 55.4]}, "mean_optical_permittivity": {"r²SCAN+rVV10": 4.6, "r²SCAN": 4.57, "PBEsol": 4.98, "LDA": 5.03}, "gap_eV": {"r²SCAN+rVV10": 4.52, "r²SCAN": 4.53, "PBEsol": 4.01, "LDA": 3.98, "HSE06": 5.67}, "lattice_constants_A": {"r²SCAN+rVV10": [5.338, 5.079, 5.014], "r²SCAN": [5.362, 5.091, 5.032], "PBEsol": [5.334, 5.08, 5.018], "LDA": [5.282, 5.04, 4.968]}, "share_of_Hf_and_Zr_with_eight_bonds_of_those_that_vacancies_allow": {"r²SCAN+rVV10": 0.14, "r²SCAN": 0.14, "PBEsol": 0.14, "LDA": 0.18}, "what_explains_them_in_r²SCAN+rVV10": {"angles_deg": [89.6, 88.5, 90.0], "volume_per_cation_site_A3": 33.97, "density_g_per_cm3": 9.833, "by_element": {"Al": {"coordination": 4.0, "bond_A": 1.811, "bader_charge_e": 2.59, "mean_born_charge_e": 3.27, "shift_against_O_pm_per_MV_per_cm": 1.43}, "Hf": {"coordination": 6.1, "bond_A": 2.111, "bader_charge_e": 2.73, "mean_born_charge_e": 5.15, "shift_against_O_pm_per_MV_per_cm": 1.26}, "Ta": {"coordination": 5.9, "bond_A": 2.007, "bader_charge_e": 3.04, "mean_born_charge_e": 6.23, "shift_against_O_pm_per_MV_per_cm": 0.8}, "O": {"coordination": 2.9, "bond_A": 2.08, "bader_charge_e": -1.37, "mean_born_charge_e": -2.55}}, "mean_stress_in_the_plane_GPa": 4.1, "anions'_mean_tetragonal_shift_along_a_b_c_A": [0.4, 0.01, 0.02], "effective_polar_frequency_per_cm": 237, "ions'_part_of_the_permittivity_33": {"linear": 27.9, "between fields of ±1 MV/cm": 28.1}}}, "monoclinic (P2₁/c)": {"orientation": "It has its long axis (when stress-free) in the film's plane and its twofold axis in the film's plane.", "mean_static_permittivity": {"r²SCAN+rVV10": 18.0, "r²SCAN": 18.5, "PBEsol": 18.9, "LDA": 18.0}, "static_permittivity_normal_to_the_film": {"r²SCAN+rVV10": 20.4, "r²SCAN": 20.8, "PBEsol": 21.4, "LDA": 20.4}, "static_permittivity's_principal_values": {"r²SCAN+rVV10": [15.1, 18.5, 20.5], "r²SCAN": [15.5, 18.9, 20.9], "PBEsol": [15.9, 19.2, 21.5], "LDA": [15.1, 18.3, 20.5]}, "mean_optical_permittivity": {"r²SCAN+rVV10": 4.56, "r²SCAN": 4.54, "PBEsol": 4.94, "LDA": 4.97}, "gap_eV": {"r²SCAN+rVV10": 4.12, "r²SCAN": 4.18, "PBEsol": 3.61, "LDA": 3.57, "HSE06": 5.25}, "lattice_constants_A": {"r²SCAN+rVV10": [5.338, 5.079, 5.076], "r²SCAN": [5.362, 5.091, 5.086], "PBEsol": [5.334, 5.08, 5.077], "LDA": [5.282, 5.04, 5.035]}, "what_explains_them_in_r²SCAN+rVV10": {"angles_deg": [89.6, 99.1, 90.0], "volume_per_cation_site_A3": 33.97, "density_g_per_cm3": 9.834, "by_element": {"Al": {"coordination": 5.4, "bond_A": 1.944, "bader_charge_e": 2.6, "mean_born_charge_e": 3.47, "shift_against_O_pm_per_MV_per_cm": 0.64}, "Hf": {"coordination": 6.6, "bond_A": 2.118, "bader_charge_e": 2.72, "mean_born_charge_e": 5.12, "shift_against_O_pm_per_MV_per_cm": 0.61}, "Ta": {"coordination": 6.6, "bond_A": 2.037, "bader_charge_e": 3.04, "mean_born_charge_e": 6.2, "shift_against_O_pm_per_MV_per_cm": 0.57}, "O": {"coordination": 3.3, "bond_A": 2.103, "bader_charge_e": -1.37, "mean_born_charge_e": -2.54}}, "mean_stress_in_the_plane_GPa": 0.8, "effective_polar_frequency_per_cm": 340, "ions'_part_of_the_permittivity_33": {"linear": 15.7, "between fields of ±1 MV/cm": 15.7}}}}, "changes": {"from": "HfO2 with Al on 6.25% of the cation sites and Ta on 6.25% of the cation sites, as a (001) film at 0% biaxial strain", "the tetragonal phase's static permittivity normal to the film, with its fourfold axis in the film's plane": {"r²SCAN+rVV10": 2.0, "r²SCAN": 8.1, "PBEsol": 7.4, "LDA": 3.0, "methods_agree_on_the_sign": "yes", "note": "In at least one method the other case's tetragonal cell is far from its pure phase."}}, "r²SCAN+rVV10_structure_of_the_tetragonal_phase": {"cell_A": [[10.676, 0.0, 0.0], [0.0, 10.157, 0.0], [0.265, 0.064, 10.025]], "fractional_positions": {"Al": "0.9982 0.0093 0.0204; 0.4910 0.4816 0.4723", "Hf": "0.9938 0.0176 0.5273; 0.0011 0.2362 0.2597; 0.9983 0.2399 0.7768; 0.9811 0.5009 0.9984; 0.9916 0.5085 0.5088; 0.0131 0.7672 0.2519; 0.0030 0.7695 0.7781; 0.2476 0.9995 0.2329; 0.2489 0.9841 0.7361; 0.2555 0.2288 0.9894; 0.2574 0.2306 0.4909; 0.2185 0.4810 0.7421; 0.2804 0.7407 0.9827; 0.2694 0.7257 0.4754; 0.5032 0.9898 0.9951; 0.5031 0.9827 0.4885; 0.5094 0.2476 0.2414; 0.4953 0.2539 0.7155; 0.4852 0.4854 0.9648; 0.5105 0.7170 0.2348; 0.7433 0.0183 0.2511; 0.7299 0.0262 0.7554; 0.7303 0.2716 0.9848; 0.7515 0.2707 0.4961; 0.7583 0.5092 0.2569; 0.7518 0.5296 0.7521; 0.7668 0.7761 0.0261; 0.7845 0.7705 0.5146", "Ta": "0.2159 0.4925 0.2366; 0.4976 0.7285 0.7160", "O": "0.1628 0.1621 0.1532; 0.0996 0.1180 0.3903; 0.1464 0.1315 0.6422; 0.0875 0.1103 0.9039; 0.0684 0.4025 0.1481; 0.1628 0.3664 0.3763; 0.0695 0.3806 0.6419; 0.1370 0.3578 0.8884; 0.1670 0.6404 0.1191; 0.0918 0.6098 0.3586; 0.1638 0.6094 0.6003; 0.0874 0.6069 0.8608; 0.0918 0.9132 0.1314; 0.1814 0.8503 0.3535; 0.0949 0.8867 0.6358; 0.1723 0.8470 0.8633; 0.4033 0.1304 0.1201; 0.3454 0.0872 0.3825; 0.3968 0.1060 0.6240; 0.3335 0.0780 0.8880; 0.3207 0.3936 0.1155; 0.4132 0.3471 0.3853; 0.3275 0.3529 0.6328; 0.3914 0.3411 0.8721; 0.4241 0.6348 0.0817; 0.3398 0.5988 0.3313; 0.4250 0.6115 0.5800; 0.3447 0.6036 0.8390; 0.3510 0.8795 0.1106; 0.4327 0.8319 0.3833; 0.3460 0.8441 0.6253; 0.4325 0.8396 0.8698; 0.6546 0.1296 0.1102; 0.5877 0.1070 0.3564; 0.6451 0.1372 0.6113; 0.5786 0.1317 0.8607; 0.5752 0.3705 0.0934; 0.6730 0.3402 0.3283; 0.5797 0.3787 0.5814; 0.6388 0.3832 0.8431; 0.6686 0.6328 0.1277; 0.5873 0.5780 0.3581; 0.6614 0.6574 0.6259; 0.5846 0.6236 0.8506; 0.5997 0.8784 0.1444; 0.6773 0.8880 0.4061; 0.5829 0.8881 0.6543; 0.6739 0.9035 0.9057; 0.9092 0.1179 0.1299; 0.8498 0.1238 0.3813; 0.8932 0.1574 0.6279; 0.8350 0.1424 0.8722; 0.8285 0.3908 0.1036; 0.9088 0.3770 0.3722; 0.8217 0.4195 0.6004; 0.8873 0.3897 0.8585; 0.9150 0.6345 0.1321; 0.8455 0.6267 0.3896; 0.9142 0.6473 0.6382; 0.8412 0.6443 0.8861; 0.8465 0.8666 0.1791; 0.9391 0.8640 0.4151; 0.8500 0.8981 0.6590; 0.9262 0.8811 0.9264"}}, "notes_on_the_results": {"doubts": ["In every method the tetragonal cell has distorted with the cell's own period, and only 14 to 18% of the Hf and Zr that could have eight bonds keep them. That can halve its permittivity."]}, "run_times": ["one phase's search with PET-MAD, and its r²SCAN+rVV10 relaxations in our DFT code, 6 runs (96 atoms): 275 to 509 s each on 4 vCPUs (AMD EPYC).", "one phase's r²SCAN+rVV10 relaxations in our DFT code as a clamped film, with starts and steps from PET-MAD, 3 runs (96 atoms): 264 to 493 s each on 4 vCPUs (AMD EPYC).", "r²SCAN+rVV10 relaxations and responses to fields and strains, for 2 phases, in our DFT code (96 atoms): 3,925 s on 16 vCPUs (Intel Xeon).", "the phases relaxed again in r²SCAN, in our DFT code, with steps from PET-MAD (96 atoms): 269 s on 8 vCPUs (Intel Xeon).", "r²SCAN relaxations and responses to fields and strains, for 2 phases, in our DFT code (96 atoms): 8,006 s on 16 vCPUs (Intel Xeon).", "the phases relaxed again in PBEsol, in our DFT code, with steps from PET-MAD (96 atoms): 430 s on 8 vCPUs (Intel Xeon).", "PBEsol relaxations and responses to fields and strains, for 2 phases, in our DFT code (96 atoms): 941 s on 16 vCPUs (Intel Xeon).", "the phases relaxed again in LDA, in our DFT code, with steps from PET-MAD (96 atoms): 197 s on 8 vCPUs (Intel Xeon).", "LDA relaxations and responses to fields and strains, for 2 phases, in our DFT code (96 atoms): 1,121 s on 16 vCPUs (Intel Xeon 6975P-C).", "HSE06 single points in our DFT code, with a search for lower electronic states (96 atoms): 869 s on 16 vCPUs (Intel Xeon)."]}